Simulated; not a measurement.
{"formula": "Ag3(AsO4)2", "space_group": "P1", "property": "a calculation that gave no result", "of": {"calculation": "magnetocrystalline anisotropy", "settings": {"functional": "r2SCAN", "self-consistent": false}}, "method": {"name": "magnetocrystalline anisotropy, for the crystal as relaxed in r²SCAN", "program": "dft"}, "notes": ["The remaining notes are on the crystal's structure and ground state.", "r²SCAN can choose the wrong magnetic order, or give one to a crystal that really has none."], "caution": "The crystal's structure or ground state is in some doubt; see the notes after the results.", "structure": {"cell": {"a": 5.747, "b": 5.919, "c": 5.991, "alpha": 93.48, "beta": 92.66, "gamma": 94.04}, "sites": [["Ag", "1a", 0, 0, 0], ["Ag", "1a", 0.2471, 0.498, 0.8554], ["Ag", "1a", 0.5368, 0.3061, 0.3469], ["As", "1a", 0.0194, 0.4906, 0.3498], ["As", "1a", 0.4885, 0.9954, 0.8379], ["O", "1a", 0.1635, 0.6516, 0.1699], ["O", "1a", 0.2289, 0.3699, 0.512], ["O", "1a", 0.2395, 0.8348, 0.739], ["O", "1a", 0.3398, 0.1864, 0.0182], ["O", "1a", 0.6438, 0.1478, 0.6695], ["O", "1a", 0.6567, 0.8373, 0.9934], ["O", "1a", 0.8155, 0.6024, 0.4977], ["O", "1a", 0.8583, 0.2631, 0.2013]], "relaxed_in": "r²SCAN", "starting_structure": "a calculated one from the Alexandria database"}, "ground_state": {"method": "r²SCAN", "program": "dft", "energy_above_hull_meV_per_atom": 115, "magnetic_order": "ferrimagnetic"}, "notes_on_the_results": {"notes": ["The anisotropy is not settled, since second variation couldn't be solved, and self-consistent runs alone aren't made for an order of so low a symmetry. The finest k-mesh has 90 points, with a smearing of 0.05 eV.", "The remaining notes are on the crystal's structure and ground state.", "The crystal's relaxation moved far from the starting structure.", "The crystal's relaxation began in space group R3 with 13 atoms in the primitive cell, and didn't keep that symmetry.", "Another structure of this formula, one built by analogy with a form of Cu₃As₂O₈, in space group P2_1/c, lies 75 meV per atom below the crystal.", "Against the structure on which the magnetic orders were first compared, the lowest one's relaxation strains the crystal by up to 6.6% and shifts atoms by up to 0.53 Å.", "Without a U, the gap in r²SCAN of a compound with moments on an open d shell can be several times too narrow."]}, "run_times": {"this_calculation": ["r²SCAN single point with force-theorem magnetic anisotropy, stopped by an error (13 atoms, 90 k-points, spin-polarised): 1.7 min on 16 vCPUs (Intel Xeon).", "r²SCAN single point (13 atoms, 90 k-points, spin-polarised): 65 s on 16 vCPUs (AMD EPYC).", "pymatgen, Ewald sums of magnetic dipoles: 1 s on 4 vCPUs (AMD EPYC).", "Together these used 44 vCPU-minutes."]}}